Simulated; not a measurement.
{"formula": "Rb6Si10O23", "space_group": "P-62m", "property": "relaxed structure and formation energy", "method": {"name": "r²SCAN", "program": "dft", "known_error": "On oxides and halides in our tests, it missed measured formation enthalpies by 0.07 eV per atom and volumes by 1% on average. Its competing phases and elements may have used any of our builds. Put on one zero, their energies agreed within 0.13 meV per atom in nine of ten, but about one magnetic run in fifty ended in another state."}, "notes": ["A learned potential took the relaxation's first steps, and DFT finished it. No distortion of lower symmetry was looked for, except any that an order of spins or orbitals brings, so the crystal may be unstable against one.", "The hull is built from a list of measured and predicted phases of these elements, in the same method. Most of those were relaxed by a learned potential and then loosely by DFT, which in a few left the potential's cell as it was.", "A label such as Rb1 counts that element's sites, in the structure's order.", "The formation energy is relative to bcc Rb, diamond Si and O₂ molecules.", "A real form can lie above another if it is made at high pressure or temperature. DFT can also misrank two forms, as r²SCAN puts rutile above anatase, and hcp Co above bcc.", "The gap in r²SCAN is typically 20 to 30% too narrow, by our tests."], "values": {"formation_energy_eV_per_atom": -2.81, "energy_above_hull_meV_per_atom": 19, "cohesive_energy_eV_per_atom": 5.8, "band_gap_eV": 4.72, "gap_is_direct": false, "least_direct_gap_eV": 4.9, "density_g_per_cm3": 2.97, "volume_Å3_per_atom": 16.66, "magnetic_order": "none", "dimensions_of_bonding": 3, "is_polar": false, "nearest_neighbours_Å": {"Si–O": 1.56, "Rb–O": 2.96}, "neighbours": {"Rb1": "10 O (4 at 2.96, 4 at 3.49 and 2 at 3.72 Å) [4 more O at 4.32 Å]", "Rb2": "11 O at 3.22 to 3.48 Å", "Si1 and Si2": "4 O at 1.56 to 1.65 Å [SiO₄ tetrahedron, angles 97 to 118°]", "O1": "2 Si at 1.61 Å (180° apart) and 3 Rb at 3.72 Å", "O2": "2 Si at 1.63 Å (171° apart) and 3 Rb (2 at 3.22 and 1 at 3.48 Å)", "O3": "1 Si at 1.56 Å and 4 Rb (2 at 2.96 and 2 at 3.31 Å)", "O4": "2 Si at 1.61 and 1.65 Å (140° apart) and 2 Rb at 3.29 and 3.49 Å"}, "shortest_distances_of_other_pairs_Å": {"Si–Si": 3.06, "Rb–Si": 3.7, "Rb–Rb": 3.95}, "lowest_mixture_of_other_formulas": [{"formula": "Rb2Si4O9", "space_group": "P-1", "share_of_atoms": 0.769, "formation_energy_eV_per_atom": -2.859, "structure_is_by_analogy": true}, {"formula": "Rb2Si2O5", "space_group": "P2_1/c", "share_of_atoms": 0.231, "formation_energy_eV_per_atom": -2.729, "structure_is_by_analogy": true}], "energy_above_that_mixture_meV_per_atom": 19}, "measured": ["Measured on Rb6Si10O23 (Amm2): volume 15.73 Å³/atom (diffraction)."], "structure": {"cell": {"a": 9.551, "c": 8.225}, "sites": [["Rb", "3f", 0.2387, 0, 0], ["Rb", "3g", 0.2525, 0, 0.5], ["Si", "4h", "1/3", "2/3", 0.1956], ["Si", "6i", 0.6037, 0, 0.3025], ["O", "2c", "1/3", "2/3", 0], ["O", "3g", 0.6166, 0, 0.5], ["O", "6i", 0.752, 0, 0.2219], ["O", "12l", 0.1502, 0.5706, 0.2603]], "relaxed_in": "r²SCAN", "before_relaxation": {"source": "a calculated one from the Materials Project", "space_group": "P-62m", "cell": {"a": 9.553, "c": 8.216}, "sites": [["Rb", "3f", 0.2365, 0, 0], ["Rb", "3g", 0.2519, 0, 0.5], ["Si", "4h", "1/3", "2/3", 0.1959], ["Si", "6i", 0.6057, 0, 0.3025], ["O", "2c", "1/3", "2/3", 0], ["O", "3g", 0.62, 0, 0.5], ["O", "6i", 0.7541, 0, 0.2212], ["O", "12l", 0.1502, 0.5729, 0.2608]]}}, "notes_on_the_results": {"notes": ["Through its 4 O, Si1 shares corners with 4 Si (Si–O–Si 140 to 180°). Through its 4 O, Si2 shares corners with 3 Si (Si–O–Si 140 to 171°). That count leaves out Rb.", "Another structure of this formula, a measured one (COD 1528018) in space group Amm2, lies 19 meV per atom below the crystal. That structure has a formation energy of −2.828 eV per atom and 15.8 Å³ per atom, and is listed with 39 atoms in its primitive cell. On its own mesh of k-points, that structure's gap is 5.1 eV in r²SCAN.", "The relaxed crystal is itself among the listed phases, one from the Materials Project, and the Materials Project or the COD lists a sample in its space group.", "No moments survive from a start with parallel spins.", "The band gap is indirect, from A to Γ. The least direct gap lies at a point near k = (0, 0, 0.07). Here k is in the reciprocal axes of the conventional cell."]}, "run_times": {"relaxation_and_ground_state": ["The learned potential PET-MAD, first guess at the structure, which DFT may not use (39 atoms): 17 s on 4 vCPUs (AMD EPYC).", "r²SCAN single point, 2 runs (39 atoms): 12 s (80 k-points) and 15 s (3×3×3 k-mesh, spin-polarised) on 16 vCPUs (AMD EPYC).", "r²SCAN relaxation (39 atoms, 3×3×3 k-mesh, 8 steps): 20 s on 16 vCPUs (AMD EPYC).", "r²SCAN single point with band energies, 3 runs (39 atoms, 3×3×3 k-mesh): from 14 s (bands at 12 k-points) to 35 s (bands at 39 k-points) on 16 vCPUs (AMD EPYC), summing to 63 s.", "Together these used 30 vCPU-minutes."]}}